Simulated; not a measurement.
{"formula": "InAs", "space_group": "F-43m", "property": "core-level shift in X-ray photoemission", "of": {"line": "As 3d", "reference": "arsenic, in space group 166"}, "method": {"name": "r²SCAN without spin–orbit coupling, with a core electron taken out of one atom in a supercell of 32 atoms, and the valence electrons relaxed (ΔSCF). Our own script subtracts the reference crystal's result", "program": "VASP 6.6.1, with our DFT code and pydefect 0.10.1 for a charged supercell's images", "known_error": "In our tests on 31 lines of mostly covalent crystals with a gap and no oxygen or halogen, it missed the measured shifts by 0.3 eV on average, usually too high, and by about 0.9 in diamond, AlN and ZnS, while in ionic oxides most shifts were about 1 eV too high."}, "notes": ["The hole leaves the supercell charged. The screening part includes a correction of +0.16 eV for its periodic images, with the electrons' permittivity of 13.8 that our DFT code gives in r²SCAN.", "Counted from the valence band's top, as the known error's measurements of such crystals are too, a shift tells as much of that top as of the atom's charge. Counted from the Fermi level, as most spectra are, the line would lie higher by up to that top's real distance from the conduction band. The top is r²SCAN's, whose error differs between kinds of state, so a small shift between two crystals with unlike tops may be the functional's.", "A positive shift is a higher binding energy than the reference's. The initial-state part is from the level's depth in the ground state, and the screening part is positive where the hole is screened less well than in the reference. Satellites, vibrations and surfaces are left out.", "The level's depth is from the crystal's own cell, and the screening part from two runs of the supercell with the same settings, with the hole and without. There the hole's atom is a species of its own, and the others may have softer PAW files.", "The reference was calculated at its measured structure."], "caution": "Some of these results are doubtful; see the notes after them.", "structure": {"cell": {"a": 6.082}, "sites": [["In", "4a", 0, 0, 0], ["As", "4c", 0.25, 0.25, 0.25]], "relaxed_in": "r²SCAN+rVV10", "starting_structure": "a measured one from the Crystallography Open Database"}, "values": {"binding_energy_from_the_valence_band_top_eV": 40.14, "binding_energy_shift_eV": -1.56, "initial_state_part_eV": -1.7, "screening_part_eV": 0.14, "counted_from": "the valence band's top", "reference_counted_from": "the Fermi level"}, "ground_state": {"method": "r²SCAN+rVV10", "program": "our DFT code", "energy_above_hull_meV_per_atom": 0, "magnetic_order": "none"}, "notes_on_the_results": {"notes": ["In the supercell of the reference, arsenic, the hole raises the Fermi level by 0.2 eV, so these energies may all be too low by up to that much.", "The remaining notes are on the crystal's structure and ground state.", "In r²SCAN+rVV10, a gap as narrow as this crystal's is often half the real one, or less."]}, "run_times": {"this_property": ["Our DFT code, r²SCAN DFPT permittivity and Born charges with their ground state (2 atoms, 8×8×8 k-mesh, 14×14×14 k-mesh for the density and further k-points of its own for the field's response): 28 s on 4 vCPUs (Intel Xeon).", "pydefect, image-charge correction: 3 s on 4 vCPUs (AMD EPYC).", "Its runs, timed or not, include those on its reference."]}}